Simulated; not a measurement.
{"formula": "CsV4Se8O24Cl", "space_group": "I4", "property": "relaxed structure and formation energy", "method": {"name": "r²SCAN+U (U = 1 eV on V)", "program": "dft", "known_error": "On oxides and halides with a U in our tests, it missed measured formation enthalpies by 0.03 eV per atom and volumes by 1% on average. Its competing phases and elements may have used any of our builds. Put on one zero, their energies agreed within 0.13 meV per atom in nine of ten, but about one magnetic run in fifty ended in another state."}, "notes": ["A learned potential took the relaxation's first steps, and DFT finished it. No distortion of lower symmetry was looked for, except any that an order of spins or orbitals brings, so the crystal may be unstable against one.", "The hull is built from a list of measured and predicted phases of these elements, in the same method. Most of those were relaxed by a learned potential and then loosely by DFT, which in a few left the potential's cell as it was.", "The energies of the metals with a U, and of O₂, F₂ and Cl₂, each have a shift that is fitted to measured formation enthalpies.", "A label such as Se1 counts that element's sites, in the structure's order.", "Our list of phases has no other structure of this formula, so none was compared.", "In our tests on six oxides and oxyhalides of Ti or V with one d electron, the gap in r²SCAN with a U was 0.1 to 0.7 eV too narrow in three, but about 0.8 too wide in the three whose measured gaps are only 0.1 to 0.2 eV.", "r²SCAN+U can choose the wrong magnetic order, or give one to a crystal that really has none.", "A U can give moments to a compound with one d electron that really has none, as it does the metal SrVO₃, and VO₂, whose ions really pair."], "caution": "Some of these results are doubtful; see the notes after them.", "values": {"formation_energy_eV_per_atom": -1.457, "energy_above_hull_meV_per_atom": 0, "band_gap_eV": 1.76, "gap_is_direct": true, "least_direct_gap_eV": 1.76, "density_g_per_cm3": 3.89, "volume_Å3_per_atom": 15.6, "magnetic_order": "ferromagnetic", "kind_of_order_is_decided_in_this_method": false, "net_moment_μB_per_formula_unit": 4.0, "dimensions_of_bonding": 3, "is_polar": true, "nearest_neighbours_Å": {"V–O": 1.64, "Se–O": 1.67, "Se–Cl": 3.01, "Cs–Cl": 3.54}, "neighbours": {"Cs": "2 Cl at 3.54 and 3.55 Å and 8 O (4 at 3.70 and 4 at 3.78 Å) [8 more O at 4.06 to 4.08 Å]", "V": "6 O (1 at 1.64 and 5 at 1.99 to 2.10 Å) [VO₆ octahedron, uneven bonds, angles 83 to 98°]", "Se1": "3 O (1 at 1.67, 1 at 1.68 and 1 at 1.89 Å, the nearest two 105° apart)", "Se2": "3 O (2 at 1.68 and 1 at 1.79 Å) [SeO₃ trigonal pyramid]", "Cl": "4 Se at 3.01 Å and 2 Cs at 3.54 and 3.55 Å", "O1": "2 Se at 1.79 and 1.89 Å (123° apart)", "O2 and O3": "1 Se at 1.68 Å and 1 V at 2.00 Å (Se–O–V 126 to 133°)", "O4 and O5": "1 Se at 1.67 to 1.68 Å, 1 V at 1.99 Å (Se–O–V 127 to 135°) and 1 Cs at 3.70 to 3.78 Å", "O6": "2 V at 1.64 and 2.10 Å (143° apart)"}, "shortest_distances_of_other_pairs_Å": {"V–V": 3.55}, "lowest_mixture_of_other_formulas": [{"formula": "V(SeO3)2", "space_group": "P2_1/c", "share_of_atoms": 0.947, "formation_energy_eV_per_atom": -1.408, "structure_is_by_analogy": true}, {"formula": "CsCl", "space_group": "Pm-3m", "share_of_atoms": 0.053, "formation_energy_eV_per_atom": -2.236, "structure_is_from": "the Materials Project"}], "energy_above_that_mixture_meV_per_atom": -5}, "measured": ["Measured at 100 K: a = 12.744 Å and c = 7.130 Å (Xiang et al., CrystEngComm, 2024; COD 7249503). The relaxed volume is 2.4% larger. In the measured cell, the relaxed fractional coordinates put every atom within 0.07 Å of its measured place.", "Measured: volume 15.24 Å³/atom (100 K, diffraction)."], "structure": {"cell": {"a": 12.937, "c": 7.086}, "sites": [["Cs", "2a", 0, 0, 0.0025], ["V", "8c", 0.2432, 0.2536, 0.7889], ["Se", "8c", 0.0329, 0.2305, 0.5068], ["Se", "8c", 0.0532, 0.6581, 0.008], ["Cl", "2a", 0, 0, 0.5019], ["O", "8c", 0.0395, 0.3763, 0.5098], ["O", "8c", 0.1021, 0.7207, 0.1954], ["O", "8c", 0.1044, 0.7212, 0.8224], ["O", "8c", 0.1065, 0.2055, 0.6959], ["O", "8c", 0.1092, 0.2078, 0.3196], ["O", "8c", 0.2101, 0.2742, 0.0094]], "relaxed_in": "r²SCAN+U (U = 1 eV on V)", "before_relaxation": {"source": "a measured one from the Crystallography Open Database", "space_group": "I4", "cell": {"a": 12.744, "c": 7.13}, "sites": [["Cs", "2a", 0, 0, 0], ["V", "8c", 0.2423, 0.2538, 0.7906], ["Se", "8c", 0.0308, 0.2305, 0.5061], ["Se", "8c", 0.0509, 0.6573, 0.008], ["Cl", "2a", 0, 0, 0.4982], ["O", "8c", 0.0373, 0.3771, 0.5102], ["O", "8c", 0.0999, 0.7218, 0.1909], ["O", "8c", 0.1035, 0.7213, 0.8227], ["O", "8c", 0.1069, 0.204, 0.6912], ["O", "8c", 0.1075, 0.2076, 0.3212], ["O", "8c", 0.2059, 0.2764, 0.0057]]}}, "notes_on_the_results": {"notes": ["Another state ties with parallel spins, which are shown by convention.", "Through its 6 O, V shares corners with 2 V (V–O–V 143°) and 4 Se. Through its 3 O, each Se shares corners with 2 V and 1 Se (Se–O–Se 123°). That count leaves out Cs and Cl.", "The formation energy is relative to bcc Cs, V's fitted energy, trigonal Se, Cl₂'s fitted energy and O₂'s fitted energy.", "The relaxed crystal is itself among the listed phases, and the Materials Project or the COD lists a sample in its space group.", "The magnetic order is undecided, since the lowest states are too close to rank with confidence.", "The gap depends on the order: in r²SCAN+U and on the same k-points, another state, with opposed spins and no net moment, has a gap that is 0.05 eV wider.", "Occupations of the d shells' natural orbitals, out of 1 for each spin, with U = 1 eV on V: V, majority 0.98, 0.36, 0.28, 0.27, 0.25 and minority 0.31, 0.24, 0.21, 0.20, 0.08.", "The electrons with a U may settle in several states, and this is the lowest that a search found in this cell.", "The band gap is direct, at the zone-boundary point k = (1, 0, 0). Both edges of the gap belong to the majority spin. Here k is in the reciprocal axes of the conventional cell."]}, "run_times": {"relaxation_and_ground_state": ["The learned potential PET-OMat, first guess at the structure, which DFT may not use (38 atoms): 11 s on 4 vCPUs (AMD EPYC).", "r²SCAN+U single point, 17 runs (spin-polarised): from 14 s (38 atoms, 3×3×3 k-mesh, light settings) to 1.9 min (152 atoms, 2×2×2 k-mesh, light settings) on 16 vCPUs (AMD EPYC), summing to 9.5 min.", "r²SCAN+U single point (38 atoms, 24 k-points, light settings): 25 s on 4 vCPUs (AMD EPYC).", "r²SCAN+U search for the lowest filling of the orbitals, 2 runs (38 atoms, 2×2×2 k-mesh, spin-polarised, light settings): 43 to 57 s each on 4 vCPUs (AMD EPYC).", "r²SCAN+U relaxation, 5 runs (spin-polarised): from 52 s (38 atoms, 80 k-points, 2 steps) to 3.0 min (76 atoms, 40 k-points, 2 steps) on 16 vCPUs (AMD EPYC), summing to 8.5 min.", "r²SCAN+U single point with band energies, 2 runs (38 atoms, 80 k-points, spin-polarised): 54 s (bands at 3 k-points) and 65 s (bands at 26 k-points) on 16 vCPUs (AMD EPYC).", "Together these used 5.5 vCPU-hours."]}}